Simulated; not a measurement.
{"property": "XPS core-level shifts at a defect", "host": "diamond", "formula": "C", "space_group": "Fd-3m", "defect": "Mg on a site of C next to S on a site of C", "symbol": "Mg_C–S_C(0)", "charge": 0, "series": ["Core-level shifts of S in diamond", "Core-level shifts of Mg in diamond", "Core-level shifts of the host's atoms around a guest on a site of C next to S on a site of C in diamond"], "method": "Every value is calculated by DFT, and not measured, in the plane-wave PAW program VASP 6.6.1. The cell has 216 sites, on a lattice from r²SCAN in our DFT code, with one mean-value k-point, a cutoff of 410 eV and the PAW files C, Mg_GW and S_GW. The start is the lowest state of this charge in an earlier search of many sites, shapes and spins, in r²SCAN and HSE06. Its relaxation is in the meta-GGA r²SCAN, as a closed shell. That state's bonds, charges and core levels are used to choose at most three atoms, within 5.5 Å of the defect. On that structure, r²SCAN, the screened hybrid HSE06 and the GGA PBEsol give each one's binding energy as the difference of two total energies (ΔSCF), without and with a whole core hole. Its electron leaves the cell, the valence electrons relax, and the atoms and the other core electrons are held. The hole has no spin, and there is no spin–orbit coupling. Such an energy holds a constant of the PAW file, so only its shift is given, from a reference in the same supercell. Our own code aligns each cell with the perfect one by its far atoms' core levels, and takes out the potential of a charged defect's images, as Kumagai and Oba's point charges (Phys. Rev. B 89, 195205) in the crystal's calculated static permittivity. The warm-ups start from neutral atoms' density, which in a charged cell draws a harmless warning from VASP's mixer (BRMIX).", "definitions": "A positive shift is to a higher binding energy. It's that between two peaks of one sample, with one Fermi level, in the limit of few defects. A defect that moves the Fermi level also moves all the peaks together, which isn't counted. A charged defect's own potential is counted, with no screening by free carriers or by a nearby defect of the other sign. The initial-state part is from the Kohn–Sham core level in the ground state, and the screening part is the rest, which is negative where the electrons screen the hole better than at the reference. The final state is the one that an SCF with a closed shell reached, and there are no satellites, widths or intensities. Few atoms lie beside a dilute defect, so a shift doesn't show that its peak could be seen. A small v is a vacancy.", "lab_check": "This method missed its lab check, whose mark was a mean miss of 25%. On 36 shifts of a host's atom with one or two known bonds changed, r²SCAN's mean miss was 0.63 eV, or 56% of the measured shifts' mean size (59% in HSE06 and 52% in PBEsol). Of the 34 that were measured at 0.3 eV or more, it gave 33 the right sign and 1 almost no shift, but it gave the smaller shift of Si–H in silicon the wrong sign. All are lines of O, C, Si, Ge or As, so no metal's line was checked, and none was measured at a lone defect in a bulk crystal. They are of the same bond at a surface, at an interface or in a film, where its strain, screening and charge differ. Our shift was too large in 13 of the 14 where our defect was charged (mostly O–H), and too small in 15 of the 22 where it was neutral. On 6 shifts between two forms of a guest, mostly in heavily doped or implanted samples, r²SCAN's mean miss was 2.55 eV (89%), with every sign right. Most of that miss is from two shifts in SiO₂ between forms of opposite charge, which it made about 2.5 times too large.", "known_error": "In our tests in r²SCAN, a cell about twice as large moved 35 shifts at 16 charged defects by a mean 0.02 eV (1.5% of their mean size) and at most 0.08, and 12 shifts at 6 neutral ones by a mean 0.04 eV (6%) and at most 0.15, at a deep defect in silicon. A cutoff of 600 eV with harder PAW files for the light elements moved 20 shifts by a mean 0.01 eV (0.7%). Like atoms' core levels in the perfect cells differ by up to 0.04 eV, and mostly by under 0.01, so a shift of under 0.1 eV means little. Searching 61 defects again, with three times the random moves, found a lower state at 7 of their 183 stable charges (4%).", "notes": ["A list of an atom's neighbours stops at twelve or fourteen, and may skip mere contacts, so more atoms can lie within its range of lengths.", "With one k-point, atoms that should be alike beside a deep defect in silicon can differ in their places and shifts, and the most shifted of them is the one given. This host has shown the same error.", "In our tests on a few gas molecules, the frozen core of this PAW file for S made S 2p shifts about 6% larger than all-electron ΔSCF's in PySCF.", "In our test on one pair of gas molecules, the frozen core of this PAW file for Mg made the Mg 2p shift 13% larger than all-electron ΔSCF's in PySCF."], "lines": [{"line": "S 2p", "atom": "S1", "which": "the defect's own S", "neighbours_in_r²SCAN": "3 C at 1.74 Å and 1 Mg at 2.15 Å", "against": "the line of S_C(+2) in the same crystal", "shift_eV": {"r²SCAN": -4.71, "HSE06": -4.71, "PBEsol": -4.64}, "agreement_between_methods": "The three methods agree on the sign. They span 0.07 eV, or 1% of their mean size.", "parts_in_r²SCAN_eV": {"initial_state": -4.68, "screening": -0.03}, "alignment_and_images_included_in_r²SCAN_eV": -1.27, "reference_sites_in_r²SCAN": [{"neighbours": "4 C at 1.70 Å"}]}, {"line": "Mg 2p", "atom": "Mg2", "which": "the defect's own Mg", "neighbours_in_r²SCAN": "9 C at 1.80 to 2.29 Å and 1 S at 2.15 Å", "against": "the line of Mg_C(-2) in the same crystal", "shift_eV": {"r²SCAN": 3.6, "HSE06": 3.65, "PBEsol": 3.52}, "agreement_between_methods": "The three methods agree on the sign. They span 0.13 eV, or 4% of their mean size.", "parts_in_r²SCAN_eV": {"initial_state": 3.49, "screening": 0.11}, "alignment_and_images_included_in_r²SCAN_eV": 1.33, "reference_sites_in_r²SCAN": [{"neighbours": "14 C at 1.83 to 2.56 Å"}]}, {"line": "C 1s", "atom": "C7", "which": "the C whose bonds the defect changes most, or one of several such, which is on or near a site of its own, 1.8 Å from the nearest part of the defect", "neighbours_in_r²SCAN": "3 C at 1.47 to 1.55 Å and 1 Mg at 1.80 Å", "against": "the line of C in the perfect crystal", "shift_eV": {"r²SCAN": -2.85, "HSE06": -2.94, "PBEsol": -2.7}, "agreement_between_methods": "The three methods agree on the sign. They span 0.24 eV, or 8% of their mean size.", "parts_in_r²SCAN_eV": {"initial_state": -2.66, "screening": -0.19}, "alignment_and_images_included_in_r²SCAN_eV": 0.11, "reference_sites_in_r²SCAN": [{"neighbours": "4 C at 1.54 Å"}]}], "structure_in_r²SCAN": {"shape": "One S lies on a 4-fold site of C, with 3 C at 1.74 Å and 1 Mg at 2.15 Å. One Mg lies 0.82 Å from a 4-fold site of C, with 9 C at 1.80 to 2.29 Å and 1 S at 2.15 Å. Those two atoms are 2.15 Å apart.", "largest_force_eV_per_Å": 0.01, "triplet_above_the_closed_shell_at_this_structure_and_k_point_eV": 3.27, "nearest_and_most_shifted_atoms": {"columns": "atom, x, y and z (Å from the defect's middle), and initial-state shift (eV; C 1s, Mg 2p and S 2p) from its own site in the perfect crystal, or for one of the defect's own atoms from its reference", "rows": ["S1 0.621 -0.620 -0.620 -4.68", "Mg2 -0.621 0.621 0.621 +3.49", "C3 -0.227 -1.694 -1.694 +0.51", "C4 1.694 -1.694 0.227 +0.51", "C5 1.694 0.227 -1.694 +0.51", "C6 0.996 1.181 1.181 -2.66", "C7 -1.181 1.181 -0.996 -2.66", "C8 -1.181 -0.996 1.181 -2.66", "C9 -1.976 0.067 1.976 +0.27", "C10 -1.976 1.976 0.067 +0.27", "C11 -0.066 1.976 1.976 +0.27", "C12 -2.835 1.023 1.023 +0.39", "C13 -1.023 1.023 2.835 +0.39", "C14 -1.023 2.835 1.023 +0.39", "C15 2.559 1.076 -0.740 +0.17", "C16 0.741 -2.558 1.076 +0.17"]}, "references": {"Mg_C(-2)": "One Mg lies on a 4-fold site of C, with 12 C at 1.83 to 2.56 Å.", "S_C(+2)": "One S lies on a 4-fold site of C, with 4 C at 1.70 Å."}, "primitive_cell_Å": ["0.0000 1.7799 -1.7799", "-1.7799 -1.7799 0.0000", "0.0000 1.7799 1.7799"], "supercell_matrix": [[-3, 0, 3], [-3, 0, -3], [-3, -6, -3]], "nearest_image_Å": 10.7}, "run_times": ["r²SCAN relaxation in VASP, with core levels and a triplet's single point, 3 runs (216 atoms): 302 to 453 s each on 16 vCPUs (AMD EPYC, Intel Xeon).", "r²SCAN relaxation of the perfect cell in VASP, with core levels and Bader charges (216 atoms): 156 s on 16 vCPUs (AMD EPYC).", "r²SCAN single point in VASP, and its Bader charges in critic2 (216 atoms): 141 s on 16 vCPUs (AMD EPYC).", "r²SCAN single points without a core hole and with each, in VASP, from a semilocal warm-up, 4 runs (216 atoms): 184 to 654 s each on 16 vCPUs (AMD EPYC, Intel Xeon).", "HSE06 single point without a core hole, in VASP, from a semilocal warm-up, 4 runs (216 atoms): 350 to 385 s each on 16 vCPUs (AMD EPYC, Intel Xeon).", "HSE06 single point with a core hole, in VASP, from a semilocal warm-up, 6 runs (216 atoms): 237 to 579 s each on 16 vCPUs (AMD EPYC, Intel Xeon).", "PBEsol single points without a core hole and with each, in VASP, from a semilocal warm-up, 4 runs (216 atoms): 91 to 257 s each on 16 vCPUs (AMD EPYC).", "PBEsol single point without a core hole, in VASP, from a semilocal warm-up (216 atoms): 80 s on 16 vCPUs (AMD EPYC)."]}